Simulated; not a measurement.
{"formula": "Ni5ZnAl4", "space_group": "P4/mmm", "property": "optical response and colour of a metal", "method": {"name": "r²SCAN", "program": "dft", "known_error": "In our tests on 21 metals, its reflectance near 633 nm missed the measured one by 4 percentage points in the median, but by 19 to 28 in copper, TiN and AuAl₂, and in an earlier test by 38 in VN."}, "notes": ["The spectrum is that of independent particles, without local fields or spin–orbit coupling. The free electrons' damping isn't calculated, but taken as 0.1 eV. The transitions between bands are smeared by 0.1 eV, and their lifetimes, which would smooth peaks and dips, are left out.", "A reflectance is a flat surface's at normal incidence, and the colour is that of its mirror reflection in daylight. They and ε are means over polarisations. The film is free-standing and has that mean ε, and the sunlight is AM1.5G. The sphere is far smaller than the wavelength, and a value for a range is a mean over photon energy. The dip is the lowest clear local minimum from 390 to 750 nm, and its place is only rough.", "The lowest plasmon is taken as the first energy at which ε₁ rises through zero with an ε₂ under 2, or under 5 if that zero is sharp. The strongest peak of energy loss can lie far higher. Over 8 eV ε₁ often grazes zero, so the plasmon can be many eV wide, and another zero could have counted. Its energy hasn't been tested against measurement."], "structure": {"cell": {"a": 2.859, "c": 14.312}, "sites": [["Ni", "1a", 0, 0, 0], ["Ni", "2g", 0, 0, 0.2005], ["Ni", "2g", 0, 0, 0.3981], ["Zn", "1d", 0.5, 0.5, 0.5], ["Al", "2h", 0.5, 0.5, 0.1003], ["Al", "2h", 0.5, 0.5, 0.301]], "relaxed_in": "r²SCAN", "starting_structure": "a calculated one from the Alexandria database"}, "values": {"unscreened_plasma_energy_of_free_electrons_eV": 6.48, "least_unscreened_plasma_energy_over_polarisations_eV": 6.16, "polarisation_of_plasmon_and_onset": "none, as they are those of the mean ε", "lowest_plasmon_eV": 17.86, "interband_onset_eV": null, "reflectance_percent": {"450 nm": 43, "550 nm": 38, "633 nm": 45, "650 nm": 48}, "permittivity_at_633_nm": {"ε1": -2.1, "ε2": 7.8}, "dip_in_reflectance": {"wavelength_nm": 520, "reflectance_percent": 37}, "interband_ε2": {"0.5 eV": 50, "0.75 eV": 14, "1 eV": 7.0, "1.25 eV": 7.0, "1.5 eV": 6.9, "2 eV": 7.4, "3 eV": 11, "5 eV": 8.9}, "plasmonic_quality_−ε1/ε2_at_633_nm": 0.27, "colour_CIELAB": {"L*": 69, "a*": 7, "b*": -4, "C*": 8}, "sunlight_absorbed_by_an_opaque_piece_percent": 37, "daylight_through_a_10_nm_film_percent": 45, "width_of_hyperbolic_range_eV": 0.0, "absorption_of_a_small_sphere_in_water_um2_per_um3": {"400 to 700 nm": 23, "700 to 1350 nm": 7.6}, "mean_interband_ε2_from_800_to_2500_nm": 13}, "ground_state": {"method": "r²SCAN", "program": "dft", "energy_above_hull_meV_per_atom": 1, "magnetic_order": "none"}, "notes_on_the_results": {"notes": ["The free electrons' plasma energy is 6.48 eV (6.6 across c and 6.2 along c). The mean ε₁ first rises through zero at 2.13 eV, but with an ε₂ of 8.3 that is too damped to count as a plasmon. The lowest zero that is sharp, or has little loss, is the plasmon at 17.86 eV.", "Up to 8 eV, the mean ε₂ of the transitions between bands has local peaks of 13 at 2.8 eV and 16 at 4.5 eV. It is already over 1 at 0.3 eV, the lowest energy that is looked at, so no onset is given. A clear window, in which it stays under 1 just above the plasmon, is looked for only where the plasmon lies under 5 eV.", "Between 0.5 and 5 eV, a small sphere of it in water absorbs with its most prominent peak at 3.40 eV, where its cross-section for each volume is 39 μm² per μm³ and ε is 0.19 + 7.3i. By 5 eV that cross-section has risen further, to 55. The sphere's plasmon needs ε₁ near −3.5 and a small ε₂.", "From 4.49 eV to 4.59 eV, ε₁ is negative for one polarisation and positive for another, and that is the widest of several such stretches. But to count as hyperbolic it has to be larger in size than ε₂ in both, and no such range is 0.05 eV wide. Within that stretch it comes nearest at 4.55 eV, where ε is 2.7 + 16i across c and −2.8 + 15i along c."]}, "run_times": {"this_property": ["r²SCAN single point with independent-particle optics (10 atoms, 484 k-points, 242-point k-mesh for the optics, 124 bands, k·p interpolation between the k-points): 1.7 min on 4 vCPUs (AMD EPYC)."]}}